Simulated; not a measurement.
{"formula": "LaPdF6", "space_group": "P-1", "property": "a calculation that gave no result", "of": {"calculation": "magnetocrystalline anisotropy", "settings": {"functional": "r2SCAN", "self-consistent": false}}, "method": {"name": "magnetocrystalline anisotropy, for the crystal as relaxed in r²SCAN", "program": "dft"}, "notes": ["The remaining notes are on the crystal's structure and ground state.", "r²SCAN can choose the wrong magnetic order, or give one to a crystal that really has none."], "caution": "The crystal's structure or ground state is in some doubt; see the notes after the results.", "structure": {"cell": {"a": 4.288, "b": 4.801, "c": 5.583, "alpha": 80.09, "beta": 73.48, "gamma": 89.87}, "sites": [["La", "1a", 0, 0, 0], ["Pd", "1h", 0.5, 0.5, 0.5], ["F", "2i", 0.1421, 0.6061, 0.772], ["F", "2i", 0.2223, 0.1691, 0.5341], ["F", "2i", 0.4336, 0.7698, 0.1549]], "relaxed_in": "r²SCAN", "starting_structure": "a calculated one from the Alexandria database"}, "ground_state": {"method": "r²SCAN", "program": "dft", "energy_above_hull_meV_per_atom": 75, "magnetic_order": "antiferromagnetic"}, "notes_on_the_results": {"notes": ["The anisotropy is not settled, since second variation couldn't be solved, and self-consistent runs alone aren't made for an order of so low a symmetry. The finest k-mesh has 50 points, with a smearing of 0.05 eV.", "The remaining notes are on the crystal's structure and ground state.", "The crystal's relaxation moved far from the starting structure.", "Without a U, the gap in r²SCAN of a compound with moments on an open d shell can be several times too narrow."]}, "run_times": {"this_calculation": ["r²SCAN single point with force-theorem magnetic anisotropy, stopped by an error (16 atoms, 50 k-points, spin-polarised): 24 s on 16 vCPUs (AMD EPYC).", "r²SCAN single point (16 atoms, 50 k-points, spin-polarised): 12 s on 16 vCPUs (AMD EPYC).", "pymatgen, Ewald sums of magnetic dipoles: 1 s on 4 vCPUs (AMD EPYC).", "Together these used 9.7 vCPU-minutes."]}}